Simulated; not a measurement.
{"formula": "MoTe2Se2Br", "space_group": "P-1", "property": "Bader charges", "method": {"name": "r²SCAN+rVV10, with Bader's analysis of the density", "program": "our DFT code", "known_error": "In our tests on over 100 crystals, our DFT code's and VASP's mean charges of an element differed by 0.01 e in the median, and by about 0.3 e at most, in perchlorates, where our DFT code's match a calculation with all the electrons."}, "notes": ["A Bader charge is not an oxidation state: in a salt it's usually smaller, and in an alloy it also counts how the atoms share the space.", "Our own script averages the atoms' charges, and gives any maximum of the density on a bond between two like atoms of a non-metal or metalloid to those atoms.", "The values leave out spin–orbit coupling.", "The remaining notes are on the crystal's structure and ground state.", "Without spin–orbit coupling, a narrow gap in r²SCAN+rVV10 of a compound of Sb, Te, Hg or Tl can be too wide as well as too narrow."], "values": {"mean_charges_e": {"Mo": 0.98, "Te": 0.23, "Se": -0.46, "Br": -0.53}, "mean_basin_volumes_Å3": {"Mo": 13.9, "Te": 31.6, "Se": 28.0, "Br": 34.0}}, "structure": {"cell": {"a": 6.559, "b": 7.429, "c": 7.896, "alpha": 110.62, "beta": 103.23, "gamma": 101.33}, "sites": [["Mo", "2i", 0.2204, -0.0003, 0.4994], ["Te", "2i", 0.1258, 0.344, 0.6759], ["Te", "2i", 0.3877, 0.8747, 0.1899], ["Se", "2i", 0.0253, 0.8669, 0.6976], ["Se", "2i", 0.4652, 0.7687, 0.5618], ["Br", "2i", 0.2499, 0.4015, 0.0696]], "relaxed_in": "r²SCAN+rVV10", "starting_structure": "a calculated one from the Open Quantum Materials Database"}, "ground_state": {"method": "r²SCAN+rVV10", "program": "our DFT code", "energy_above_hull_meV_per_atom": 45, "magnetic_order": "none"}, "run_times": {"this_property": ["Our DFT code, r²SCAN+rVV10 single point with Bader charges (12 atoms, 120 k-points): 33 s on 16 vCPUs (Intel Xeon)."]}}